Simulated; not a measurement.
{"formula": "HfPtGa5", "space_group": "P4/mmm", "property": "optical response and colour of a metal", "method": {"name": "r²SCAN", "program": "dft", "known_error": "In our tests on 21 metals, its reflectance near 633 nm missed the measured one by 4 percentage points in the median, but by 19 to 28 in copper, TiN and AuAl₂, and in an earlier test by 38 in VN."}, "notes": ["The spectrum is that of independent particles, without local fields or spin–orbit coupling. The free electrons' damping isn't calculated, but taken as 0.1 eV. The transitions between bands are smeared by 0.1 eV, and their lifetimes, which would smooth peaks and dips, are left out.", "A reflectance is a flat surface's at normal incidence, and the colour is that of its mirror reflection in daylight. They and ε are means over polarisations. The film is free-standing and has that mean ε, and the sunlight is AM1.5G. The sphere is far smaller than the wavelength, and a value for a range is a mean over photon energy.", "The lowest plasmon is taken as the first energy at which ε₁ rises through zero with an ε₂ under 2, or under 5 if that zero is sharp. The strongest peak of energy loss can lie far higher. Over 8 eV ε₁ often grazes zero, so the plasmon can be many eV wide, and another zero could have counted. Its energy hasn't been tested against measurement."], "structure": {"cell": {"a": 4.271, "c": 6.593}, "sites": [["Hf", "1a", 0, 0, 0], ["Pt", "1b", 0, 0, 0.5], ["Ga", "1c", 0.5, 0.5, 0], ["Ga", "4i", 0, 0.5, 0.2861]], "relaxed_in": "r²SCAN", "starting_structure": "a calculated one from the Alexandria database"}, "values": {"unscreened_plasma_energy_of_free_electrons_eV": 5.76, "least_unscreened_plasma_energy_over_polarisations_eV": 4.3, "polarisation_of_plasmon_and_onset": "across c", "lowest_plasmon_eV": 14.58, "interband_onset_eV": null, "reflectance_percent": {"450 nm": 57, "550 nm": 58, "633 nm": 63, "650 nm": 62}, "permittivity_at_633_nm": {"ε1": -5.1, "ε2": 25}, "interband_ε2": {"0.5 eV": 66, "0.75 eV": 48, "1 eV": 38, "1.25 eV": 32, "1.5 eV": 22, "2 eV": 24, "3 eV": 18, "5 eV": 10}, "plasmonic_quality_−ε1/ε2_at_633_nm": 0.2, "colour_CIELAB": {"L*": 81, "a*": 4, "b*": 2, "C*": 4}, "sunlight_absorbed_by_an_opaque_piece_percent": 34, "daylight_through_a_10_nm_film_percent": 21, "width_of_hyperbolic_range_eV": 0.0, "absorption_of_a_small_sphere_in_water_um2_per_um3": {"400 to 700 nm": 14, "700 to 1350 nm": 4.1}, "mean_interband_ε2_from_800_to_2500_nm": 39}, "ground_state": {"method": "r²SCAN", "program": "dft", "energy_above_hull_meV_per_atom": 79, "magnetic_order": "none"}, "notes_on_the_results": {"notes": ["The free electrons' plasma energy is 5.76 eV (6.4 across c and 4.3 along c). The plasmon is given for light polarised across c, where the crystal conducts best. With the transitions between bands, the lowest plasmon lies at 14.58 eV, where that polarisation's ε₁ rises through zero and ε₂, with the free electrons' part, is 0.65.", "For light polarised across c, the ε₂ of the transitions between bands is already over 1 at 0.3 eV, the lowest energy that is looked at, so no onset is given. A clear window, in which it stays under 1 just above the plasmon, is looked for only where the plasmon lies under 5 eV.", "At 633 nm, by axis, ε is −9.7 + 22i across c and 4.2 + 32i along c. Depending on the polarisation, it reflects 65% across c and 59% along c, a contrast of 6 points.", "The absorption of a small sphere of it in water has no strong, clear peak between 0.5 and 5 eV, but rises to 50 μm² per μm³ by 5 eV. The sphere's plasmon needs ε₁ near −3.5 and a small ε₂.", "From 0.73 eV to 2.78 eV, ε₁ is negative for one polarisation and positive for another. But to count as hyperbolic it has to be larger in size than ε₂ in both, and no such range is 0.05 eV wide. Within that stretch it comes nearest at 1.68 eV, where ε is −10 + 19i across c and 11 + 29i along c."]}, "run_times": {"this_property": ["r²SCAN single point with independent-particle optics (7 atoms, 490 k-points, 245-point k-mesh for the optics, 102 bands, k·p interpolation between the k-points): 1.7 min on 4 vCPUs (Intel Xeon)."]}}